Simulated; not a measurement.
{"formula": "NiGeS3", "space_group": "C2/m", "property": "electric field gradients and quadrupole couplings", "method": {"name": "r²SCAN+rVV10", "program": "our DFT code", "known_error": "In our tests on 74 crystals, 83 quadrupole couplings of various elements lay typically 10% from the measured ones, and within 25% four times in five, though small ones can be far off."}, "notes": ["The gradients are for atoms at rest. Vzz is the tensor's principal value of largest size. A coupling is the size of eQVzz/h, for the isotope's tabulated quadrupole moment Q (Stone, IAEA, INDC(NDS)-0833, 2021). A site's number counts its element's sites in the structure's order.", "The gradient at Ni is less sure than the known error says. In our repeats of gradients over 0.3 × 10²¹ V/m² that passed our other checks, our DFT code's and VASP's sizes differed by over a quarter at 17 of 48 sites of Ni and 12 of 44 of Ir, against 4% of all others."], "caution": "The crystal's structure or ground state is in some doubt; see the notes after the results.", "structure": {"cell": {"a": 14.129, "b": 3.339, "c": 8.877, "beta": 105.19}, "sites": [["Ni", "4i", 0.1152, 0, 0.4666], ["Ge", "4i", 0.4143, 0, 0.2013], ["S", "4i", 0.1293, 0, 0.9648], ["S", "4i", 0.3234, 0, 0.3742], ["S", "4i", 0.4225, 0, 0.6997]], "relaxed_in": "r²SCAN+rVV10", "starting_structure": "a guess, made by putting other elements into another crystal's structure, and relaxing or resizing it with learned potentials"}, "values": {"sites": {"Ni": {"Vzz_1e21_V_per_m2": -12.8, "asymmetry": 0.05, "isotope": "61Ni", "quadrupole_coupling_size_MHz": 50.3, "highest_NQR_line_MHz": 25.1}, "Ge": {"Vzz_1e21_V_per_m2": -0.45, "asymmetry": 0.2, "isotope": "73Ge", "quadrupole_coupling_size_MHz": 2.15, "highest_NQR_line_MHz": 0.358}, "S1": {"Vzz_1e21_V_per_m2": -18.5, "asymmetry": 0.26, "Vzz_axis": "at 90° to its shortest bond (to Ge)", "isotope": "33S", "quadrupole_coupling_size_MHz": 31.0, "highest_NQR_line_MHz": 15.7}, "S2": {"Vzz_1e21_V_per_m2": 10.2, "asymmetry": 0.4, "Vzz_axis": "towards a neighbouring Ge", "isotope": "33S", "quadrupole_coupling_size_MHz": 17.1, "highest_NQR_line_MHz": 8.79}, "S3": {"Vzz_1e21_V_per_m2": 10.6, "asymmetry": 0.51, "Vzz_axis": "towards a neighbouring Ge", "isotope": "33S", "quadrupole_coupling_size_MHz": 17.7, "highest_NQR_line_MHz": 9.25}}}, "ground_state": {"method": "r²SCAN+rVV10", "program": "our DFT code", "energy_above_hull_meV_per_atom": 32, "magnetic_order": "none"}, "notes_on_the_results": {"notes": ["By Löwdin's projections, S1's p orbital along the axis of Vzz holds 1.81 electrons, and the two across it 1.33 each on average; S2's p orbital along the axis of Vzz holds 1.33 electrons, and the two across it 1.60 each on average; S3's p orbital along the axis of Vzz holds 1.31 electrons, and the two across it 1.60 each on average. These counts move charge from anions to cations, so they compare only between sites with like neighbours, and to about 0.03 electron. In our tests such counts followed large changes of a gradient, but not always those of about 10%.", "The remaining notes are on the crystal's structure and ground state.", "At its size, the gap in r²SCAN+rVV10 is typically 20 to 40% too narrow, by our tests, and can be under half the real one."]}, "run_times": {"this_property": ["Our DFT code, r²SCAN+rVV10 single point with electric field gradients (10 atoms, 240 k-points): 9 s on 16 vCPUs (AMD EPYC).", "Our DFT code, r²SCAN+rVV10 single point (10 atoms, 240 k-points): 10 s on 16 vCPUs (AMD EPYC).", "Together these used 5.1 vCPU-minutes."]}}